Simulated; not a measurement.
{"formula": "BaSrIrCu", "space_group": "R3m", "property": "relaxed structure and formation energy", "method": {"name": "r²SCAN+rVV10", "program": "our DFT code", "known_error": "On layered crystals in our tests, it missed measured formation enthalpies by 0.08 eV per atom and volumes by 1.9% on average. Its competing phases and elements may have used one too. Put on one zero, their energies agreed within 0.13 meV per atom in nine of ten, but about one magnetic run in fifty ended in another state."}, "notes": ["A learned potential took the relaxation's first steps, and DFT finished it. No distortion of lower symmetry was looked for, except any that an order of spins or orbitals brings, so the crystal may be unstable against one.", "The values with spin–orbit coupling rest on a further run, with no atom moved. All the others leave it out. In our tests on six compounds, our DFT code and VASP differed by 0.01 eV per atom on average in the coupling's effect on the formation energy.", "The hull is built from a list of measured and predicted phases of these elements, in the same method. Most of those were relaxed by a learned potential and then loosely by DFT, which in a few left the potential's cell as it was.", "In our tests the cohesive energies of 22 transition metals missed by 0.4 eV per atom on average, and a compound carries its elements' errors in proportion.", "The states at the Fermi level are averaged over about 0.1 eV.", "Our list of phases has no other structure of this formula, so none was compared."], "values": {"formation_energy_eV_per_atom": -0.154, "energy_above_hull_meV_per_atom": 27, "cohesive_energy_eV_per_atom": 4.13, "band_gap_eV": 0.0, "states_at_fermi_level_per_eV_per_atom": 0.39, "unenhanced_sommerfeld_coefficient_mJ_per_K2_per_mol_of_atoms": 0.91, "density_g_per_cm3": 6.18, "volume_Å3_per_atom": 32.27, "magnetic_order": "none", "formation_energy_with_spin_orbit_eV_per_atom": -0.139, "band_gap_with_spin_orbit_eV": 0.0, "dimensions_of_bonding": 2, "is_polar": true, "nearest_neighbours_Å": {"Ir–Cu": 2.48, "Sr–Cu": 3.12, "Ba–Ir": 3.21}, "neighbours": {"Ba": "3 Ir at 3.21 Å and 3 Cu at 3.24 Å", "Sr": "3 Cu at 3.12 Å and 3 Ir at 3.15 Å", "Ir": "3 Cu at 2.48 Å, 3 Sr at 3.15 Å and 3 Ba at 3.21 Å", "Cu": "3 Ir at 2.48 Å, 3 Sr at 3.12 Å and 3 Ba at 3.24 Å"}, "shortest_distances_of_other_pairs_Å": {"Ba–Sr": 3.97}, "lowest_mixture_of_other_formulas": [{"formula": "SrIr", "space_group": "P6_3/mmc", "share_of_atoms": 0.4, "formation_energy_eV_per_atom": -0.297, "structure_is_by_analogy": true}, {"formula": "SrCu5", "space_group": "P6/mmm", "share_of_atoms": 0.3, "formation_energy_eV_per_atom": -0.036, "structure_is_from": "the Materials Project"}, {"formula": "Ba6Ir", "space_group": "Pnma", "share_of_atoms": 0.278, "formation_energy_eV_per_atom": -0.159, "structure_is_from": "Alexandria"}, {"formula": "Ba8Ir7", "space_group": "P-6m2", "share_of_atoms": 0.022, "formation_energy_eV_per_atom": -0.282, "structure_is_from": "our own calculations"}], "energy_above_that_mixture_meV_per_atom": 27}, "structure": {"cell": {"a": 4.301, "c": 24.176}, "sites": [["Ba", "3a", 0, 0, 0], ["Sr", "3a", 0, 0, 0.1642], ["Ir", "3a", 0, 0, 0.7509], ["Cu", "3a", 0, 0, 0.4196]], "relaxed_in": "r²SCAN+rVV10", "before_relaxation": {"source": "a calculated one from the Alexandria database", "space_group": "R3m", "cell": {"a": 4.383, "c": 24.16}, "sites": [["Ba", "3a", 0, 0, 0], ["Sr", "3a", 0, 0, 0.1639], ["Ir", "3a", 0, 0, 0.7516], ["Cu", "3a", 0, 0, 0.42]]}}, "notes_on_the_results": {"notes": ["The strongest bonds, judged by their lengths, form layers, and the shortest contact between those is Ba–Sr at 4.78 Å.", "The formation energy is relative to bcc Ba, fcc Sr (ferromagnetic in r²SCAN+rVV10, unlike the real metal; the moments lower that metal by about 8 meV per Sr atom), fcc Ir and fcc Cu.", "No lower state came from starting with parallel or opposed spins."]}, "run_times": {"relaxation_and_ground_state": ["The learned potential PET-MAD, first guess at the structure, which DFT may not use (4 atoms): 20 s on 4 vCPUs (AMD EPYC).", "Our DFT code, r²SCAN+rVV10 single point, 6 runs: from 10 s (4 atoms, 256 k-points, light settings) to 23 s (8 atoms, 128 k-points, spin-polarised, light settings) on 4 vCPUs (AMD EPYC), summing to 89 s.", "Our DFT code, r²SCAN+rVV10 single point, 2 runs (8 atoms, 128 k-points, spin-polarised, light settings): 14 to 15 s each on 16 vCPUs (AMD EPYC).", "Our DFT code, r²SCAN+rVV10 relaxation (4 atoms, 338 k-points, 6 steps): 25 s on 4 vCPUs (AMD EPYC).", "Our DFT code, r²SCAN+rVV10 relaxation (4 atoms, 2,048 k-points, 4 steps): 26 s on 16 vCPUs (AMD EPYC).", "Our DFT code, r²SCAN+rVV10 single point with band energies (4 atoms, 392 k-points, bands at 180 k-points): 21 s on 4 vCPUs (AMD EPYC).", "Our DFT code, r²SCAN+rVV10 single point with density of states (4 atoms, 1,323 k-points): 14 s on 16 vCPUs (AMD EPYC).", "Our DFT code, r²SCAN+rVV10+SOC single point with density of states (4 atoms, 1,323 k-points): 31 s on 16 vCPUs (AMD EPYC).", "Together these used 37 vCPU-minutes."]}}